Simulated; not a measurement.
{"formula": "AcHS", "space_group": "P6_3/mmc", "property": "phonon spectrum", "method": {"name": "harmonic phonons by finite displacements in r²SCAN", "program": "The DFT code for the forces and phonopy 4.13 for the interpolation, with our own scripts for the force constants and sums", "known_error": "In our tests of r²SCAN on insulators without moments, the highest optical frequency at Γ, without any longitudinal shift, was typically 1.3% from the measured one (91 crystals) and the entropy at 298 K 1.2% (62), with nine in ten within about 6 and 4%, but one soft polar mode was 30% too low."}, "notes": ["The force constants are from frozen waves at 12 distinct wavevectors, on a superlattice that is at least 16 Å across.", "The LO–TO splitting is from Born charges and ε∞ found by perturbation theory with r²SCAN.", "The optical frequencies at Γ are without the shift of the longitudinal modes.", "The sums over the modes are given whether or not the crystal survives to each temperature, and leave out anharmonicity and thermal expansion.", "An instability between the calculated wavevectors could be missed, as could a weak one to a uniform strain.", "The Debye temperature is that of a Debye spectrum with the same mean frequency, and can lie far from the usual one, which rests on the sound waves.", "The dispersion's lines are in the reciprocal axes of the conventional cell, and run from Γ up to the wave that doubles the primitive cell. A point with * is interpolated, which is least sure for the lowest branches, and can make a real mode imaginary. At ζ = 0 the longitudinal modes have their shift for that direction.", "The vibrations are calculated without spin–orbit coupling, which can shift them with such heavy atoms.", "The remaining notes are on the crystal's structure and ground state.", "The gap in r²SCAN is typically 20 to 30% too narrow, by our tests."], "structure": {"cell": {"a": 4.233, "c": 7.865}, "sites": [["Ac", "2c", "1/3", "2/3", 0.25], ["H", "2d", "1/3", "2/3", 0.75], ["S", "2a", 0, 0, 0]], "relaxed_in": "r²SCAN", "starting_structure": "a calculated one from the Alexandria database"}, "values": {"has_imaginary_modes": false, "highest_frequency_cm-1": 1170, "optical_frequencies_at_gamma_cm-1": [72, 72, 110, 185, 185, 186, 186, 192, 278, 627, 718, 1047, 1047, 1059, 1059], "highest_longitudinal_frequency_at_gamma_cm-1": 1170, "frequencies_at_zone_boundary_cm-1": {"A": [50, 50, 50, 50, 76, 76, 186, 186, 186, 186, 284, 284, 700, 700, 1053, 1053, 1053, 1053], "M": [66, 81, 84, 85, 116, 148, 166, 184, 196, 203, 226, 236, 644, 672, 1018, 1029, 1087, 1129], "L": [75, 75, 84, 84, 133, 133, 190, 190, 201, 201, 220, 220, 658, 658, 1024, 1024, 1106, 1106]}, "dispersion_cm-1": {"(ζ, 0, 0)": {"ζ = 0": [0, 0, 0, 72, 72, 110, 185, 185, 187, 192, 253, 278, 627, 718, 1047, 1059, 1059, 1170], "ζ = 1/8*": [29, 31, 52, 73, 81, 105, 185, 186, 187, 193, 251, 268, 631, 708, 1043, 1054, 1061, 1164], "ζ = 1/4": [53, 58, 78, 91, 92, 105, 180, 186, 191, 197, 242, 249, 642, 687, 1035, 1042, 1068, 1150], "ζ = 3/8*": [67, 76, 80, 83, 110, 136, 172, 185, 194, 201, 230, 239, 647, 672, 1024, 1032, 1081, 1135], "ζ = 1/2": [66, 81, 84, 85, 116, 148, 166, 184, 196, 203, 226, 236, 644, 672, 1018, 1029, 1087, 1129]}, "(ζ, ζ, 0)": {"ζ = 0": [0, 0, 0, 72, 72, 110, 185, 185, 187, 192, 253, 278, 627, 718, 1047, 1059, 1059, 1170], "ζ = 1/6*": [58, 67, 84, 88, 103, 107, 182, 187, 188, 199, 239, 242, 647, 679, 1037, 1037, 1071, 1140], "ζ = 1/4": [72, 76, 89, 101, 115, 132, 177, 187, 193, 202, 224, 233, 657, 659, 1024, 1030, 1088, 1113], "ζ = 1/3*": [74, 74, 98, 116, 116, 133, 181, 181, 203, 207, 207, 233, 656, 656, 1020, 1029, 1098, 1098], "ζ = 1/2": [66, 81, 84, 85, 116, 148, 166, 184, 196, 203, 226, 236, 644, 672, 1018, 1029, 1087, 1129]}, "(0, 0, ζ)": {"ζ = 0": [0, 0, 0, 72, 72, 110, 185, 185, 187, 187, 278, 288, 681, 718, 1047, 1047, 1059, 1059], "ζ = 1/8*": [14, 14, 21, 70, 70, 108, 185, 185, 186, 186, 279, 288, 683, 716, 1048, 1048, 1058, 1058], "ζ = 1/4": [27, 27, 41, 66, 66, 101, 186, 186, 186, 186, 280, 287, 687, 713, 1049, 1049, 1057, 1057], "ζ = 3/8*": [39, 39, 59, 59, 60, 90, 186, 186, 186, 186, 282, 286, 693, 707, 1051, 1051, 1055, 1055], "ζ = 1/2": [50, 50, 50, 50, 76, 76, 186, 186, 186, 186, 284, 284, 700, 700, 1053, 1053, 1053, 1053]}}, "density_of_states": {"bin_width_cm-1": 100, "percent_of_modes": [23, 29, 14, 0, 0, 0, 11, 0, 0, 0, 17, 5]}, "mean_frequency_cm-1": 409, "mean_frequency_by_element_cm-1": {"Ac": 94, "H": 928, "S": 204}, "debye_temperature_of_the_mean_frequency_K": 784, "widest_gap_cm-1": 339, "branch_groups": [{"branches": 6, "range_cm-1": [0, 148], "kinetic_energy_percent": {"Ac": 97}}, {"branches": 6, "range_cm-1": [166, 288], "kinetic_energy_percent": {"S": 96}}, {"branches": 2, "range_cm-1": [627, 718], "kinetic_energy_percent": {"H": 99}}, {"branches": 4, "range_cm-1": [1018, 1170], "kinetic_energy_percent": {"H": 100}}], "zero_point_energy_meV_per_atom": 76.0, "vibrational_free_energy_meV_per_atom": {"50 K": 76, "100 K": 72, "200 K": 58, "298 K": 35, "600 K": -68, "1000 K": -257}, "vibrational_entropy_J_per_K_mol_atoms": {"50 K": 3.1, "100 K": 9.1, "200 K": 18.6, "298 K": 25.3, "600 K": 39.3, "1000 K": 51.0}, "isochoric_heat_capacity_J_per_K_mol_atoms": {"50 K": 5.9, "100 K": 11.5, "200 K": 15.7, "298 K": 18.0, "600 K": 22.0, "1000 K": 23.7}, "isochoric_specific_heat_at_298_K_J_per_g_K": 0.207, "mean_on_site_force_constant_N_per_m": {"Ac": 145, "H": 54, "S": 84}, "rms_displacement_along_one_axis_at_298_K_Å": {"Ac": 0.073, "H": 0.153, "S": 0.088}, "rms_displacement_along_one_axis_at_0_K_Å": {"Ac": 0.03, "H": 0.14, "S": 0.052}, "rms_displacement_by_axis_at_298_K_Å": {"Ac": {"c": 0.082, "perpendicular to c": 0.069}, "H": {"c": 0.183, "perpendicular to c": 0.136}, "S": {"c": 0.082, "perpendicular to c": 0.09}}}, "ground_state": {"method": "r²SCAN", "program": "dft", "energy_above_hull_meV_per_atom": 0, "magnetic_order": "none"}, "notes_on_the_results": {"notes": ["The zone's boundary is listed only where a wave doubles the cell. The softest mode there has 93% of its kinetic energy on Ac, and moves the atoms mostly perpendicular to c. Ac moves furthest."]}, "run_times": {"this_property": ["r²SCAN single point, 16 runs: from 6 s (6 atoms, 192 k-points) to 1.8 min (12 atoms, 96 k-points) on 4 vCPUs (Intel Xeon), summing to 16 min.", "r²SCAN single point, 29 runs (24 atoms, 48 k-points): 28 to 88 s each on 16 vCPUs (Intel Xeon), summing to 22 min.", "r²SCAN DFPT permittivity and Born charges with their ground state (6 atoms, 108 k-points, 144-point k-mesh for the field's response in a reduced basis, 400-point k-mesh for the sum of the electric susceptibility): 3.0 min on 4 vCPUs (Intel Xeon).", "phonopy, phonon spectrum and thermal properties from given force constants (6 atoms): 2 s on 4 vCPUs (AMD EPYC).", "phonopy, phonon density of states from given force constants (6 atoms): 2 s on 4 vCPUs (AMD EPYC).", "phonopy, phonon dispersion from given force constants (6 atoms): 2 s on 4 vCPUs (AMD EPYC).", "Together these used 7.2 vCPU-hours."]}}